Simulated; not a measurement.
{"property": "core-level binding energies and their shifts (XPS)", "surface": "bare Al(111)", "species": "Hhfac (hexafluoroacetylacetone (enol)), adsorbed whole. 2 of its O are each bonded to 1 Al of the surface; 1 of its C is bonded to 1 Al of the surface.", "structure_from": "r²SCAN+rVV10 in our DFT code relaxed it, after a search with a learned potential. It's the lowest structure found in which the adsorbate stays whole, and its reactions, which may lead lower, weren't searched for. In that functional it lies at -1.80 eV from the clean slab and the free adsorbate.", "series": ["Core levels after adsorption of Hhfac on the close-packed faces of bare metals, changing the metal"], "slab": "The slab was cut from the bulk crystal, with 4 atomic layers. The lowest 2 are held at the bulk's places. Here its cell has 64 Al, 2 O, 5 C, 6 F and 2 H in all, on 1.10 nm², which makes 0.91 of the added species per nm².", "definition": "A binding energy is the energy that takes one electron out of that atom's core shell, with the other electrons relaxed and the nuclei held, as in the main line of an X-ray photoelectron spectrum (XPS). It counts from the Fermi level. For a shift from a gas, the clean face's work function is added. A shift is this line less the other, so that a positive one is a higher binding energy. Its initial-state part is the change in the depth of the shell's Kohn–Sham level without a hole, and its final-state part is the rest, which is negative where the hole is better screened. Satellites, multiplets and vibrations are left out.", "method": "Plane-wave PAW DFT in VASP 6.6.1, in r²SCAN, RPBE and PBEsol, all on that one structure, with a cutoff of 450 eV, real-space projectors, Gaussian smearing of 0.15 eV, a Γ-centred 3×3 mesh, and the Coulomb kernel cut off across the vacuum. The PAW files are Al_GW, O, C, F and H. Each energy is the difference of two self-consistent total energies, with and without the hole (ΔSCF). The hole is spherical and has no spin, and the rest of the core is frozen. The runs have no spin. The electron goes to the Fermi level. Our own classical correction, for a charge and its mirror image with the calculated dipole, takes out the repulsion of the hole's periodic images. Charges are Bader's, from critic2, and count the hole's own. They're only a rough guide to a shift, since a hole makes its atom's basin swell, and the border between two atoms of one element moves easily. So a species' gain of Bader electrons overstates what the hole draws from the slab, most of all where its atom is bonded to the surface. A bond here is a distance within about 0.4 Å of the sum of two covalent radii.", "scale": "The calculation gives only differences, so each functional is made to match one measured line of each element, which no shift depends on: O 1s at 539.9 eV in H2O gas (as given by Ozaki et al., 2016); C 1s at 290.84 eV in CH4 gas (as given by Wang and Chong, 2025); F 1s at 694.31 eV in HF gas (as given by Beach, 1985); Al 2p3/2 at 72.7 eV from the Fermi level in aluminium (as given by Preobrajenski et al., 2021).", "known_errors": "Our lab check was on faces of metals, clean and with atoms or small molecules. r²SCAN missed 19 measured shifts of the substrate's own top atoms by 0.07 eV on average, or 20% of their mean size (RPBE by 0.06 eV and PBEsol by 0.06 eV), and by 0.1 at most, and had the right sign in 15 of the 15 of 0.2 eV or more. It missed 34 binding energies by 0.20 eV on average, or 0.05% (RPBE by 0.26 eV and PBEsol by 0.27 eV), and by 0.7 at most. In a change of those from one species or surface to another it missed by 0.29 eV, or 23% of the changes' mean size. That met our own marks. It had no case like this one, with such a species on this sort of substrate, so these values' errors may be larger. On the molecules by which we chose the PAW files, r²SCAN's shifts differed on average from those of all-electron PySCF, whose whole core relaxes, by 0.03 eV for O (2%; 8 molecules; 0.05 eV in the final-state part alone), 0.05 eV for C (1%; 10 molecules; 0.03 eV in the final-state part alone), 0.03 eV for F (3%; 8 molecules; 0.01 eV in the final-state part alone) and 0.15 eV for Al (6%; 6 molecules; 0.09 eV in the final-state part alone). In tests on Al, Cu or Ru, a line moved by 0.02 eV on average and 0.07 at most with the holes twice as far apart, at the same coverage (6 holes, in PBEsol); by 0.01 eV on average and 0.02 at most with a finer k-mesh (6 holes, in PBEsol); by 0.04 eV on average and 0.14 at most with a cutoff of 600 eV and exact projectors (6 holes, in r²SCAN). At the top of a tall species the holes' distance moved one by 0.11 eV. No thicker slab of a metal was tested. No shift of a surface species from a free molecule was checked against measurements, and such a one also has the error of the face's vacuum level. The lines are for this coverage, and include the field of the species in the other cells. In three PBEsol tests outside metals, a quarter of the coverage moved a line by 0.14 to 0.37 eV, or 14 to 27% of the species' change to the vacuum level. A line also depends on its structure: bonds 0.02 Å shorter moved one molecule's Hf 4f by 0.22 eV.", "substrate": {"about": "Its own lines are of a hole in a supercell of 64 atoms of the bulk crystal, at the slab's calculated lattice. The scales' crystals have lattices of their own, so even a pure metal's line can differ a little from the one that sets its scale.", "binding_energy_eV": {"Al 2p3/2": {"r²SCAN": 72.65, "RPBE": 72.64, "PBEsol": 72.64}}, "clean_face's_work_function_eV": {"r²SCAN": 4.07, "RPBE": 3.97, "PBEsol": 4.1}, "work_function_with_the_species_in_r²SCAN_eV": 4.47}, "lines": [{"line": "O 1s", "atom": "O1", "which_is": "O in Hhfac, bonded to C, and to Al of the surface", "atoms_like_it_with_itself": 1, "bond_lengths_ang": {"C": [1.32], "surface Al": [1.8]}, "height_over_the_clean_face's_outermost_heavy_atom_ang": 2.0, "binding_energy_eV": {"r²SCAN": 531.61, "RPBE": 531.51, "PBEsol": 531.7}, "shifts": [{"from": "free Hhfac's O bonded to C", "eV": {"r²SCAN": -3.23, "RPBE": -3.23, "PBEsol": -3.14}, "initial-state_part_in_r²SCAN_eV": -1.0, "final-state_part_in_r²SCAN_eV": -2.23}], "in_r²SCAN": {"bader_charge_without_and_with_the_hole_e": [-1.4, -0.83], "species'_gain_of_bader_electrons_with_the_hole": 0.38, "correction_for_the_hole's_images_already_included_eV": -0.03}}, {"line": "C 1s", "atom": "C2", "which_is": "C in Hhfac, bonded to 2 C and O, and to Al of the surface", "atoms_like_it_with_itself": 1, "bond_lengths_ang": {"C": [1.48, 1.52], "O": [1.5], "surface Al": [2.16]}, "height_over_the_clean_face's_outermost_heavy_atom_ang": 2.4, "binding_energy_eV": {"r²SCAN": 286.18, "RPBE": 286.07, "PBEsol": 286.24}, "shifts": [{"from": "free Hhfac's C bonded to O and 2 C (the one at 294.33 eV in r²SCAN, 1.31, 1.36 and 1.52 Å from its heavy neighbours)", "eV": {"r²SCAN": -4.08, "RPBE": -3.97, "PBEsol": -3.92}, "initial-state_part_in_r²SCAN_eV": -1.53, "final-state_part_in_r²SCAN_eV": -2.55}], "in_r²SCAN": {"bader_charge_without_and_with_the_hole_e": [-0.03, -0.74], "species'_gain_of_bader_electrons_with_the_hole": 0.52, "correction_for_the_hole's_images_already_included_eV": -0.03}}, {"line": "F 1s", "atom": "F3", "which_is": "F in Hhfac, bonded to C", "atoms_like_it_with_itself": 6, "bond_lengths_ang": {"C": [1.34]}, "height_over_the_clean_face's_outermost_heavy_atom_ang": 4.8, "doubt": "With a hole in every cell the work function is under 2 eV, so the species probably draws too many electrons. In one such test, putting the holes twice as far apart cut those by 30%, and the line by 0.11 eV.", "binding_energy_eV": {"r²SCAN": 688.36, "RPBE": 688.24, "PBEsol": 688.31}, "shifts": [{"from": "free Hhfac's F bonded to C (the mean of 6 such atoms, at 694.49 eV in r²SCAN, which lie from 694.41 to 694.63)", "eV": {"r²SCAN": -2.05, "RPBE": -2.05, "PBEsol": -2.04}, "initial-state_part_in_r²SCAN_eV": -0.67, "final-state_part_in_r²SCAN_eV": -1.38}], "in_r²SCAN": {"bader_charge_without_and_with_the_hole_e": [-0.67, 0.04], "species'_gain_of_bader_electrons_with_the_hole": 0.4, "range_of_the_like_atoms'_initial-state_shifts_from_this_one_eV": [-0.16, 0.33], "correction_for_the_hole's_images_already_included_eV": -0.27}}, {"line": "O 1s", "atom": "O4", "which_is": "O in Hhfac, bonded to H and C, and to Al of the surface", "atoms_like_it_with_itself": 1, "bond_lengths_ang": {"H": [0.97], "C": [1.5], "surface Al": [2.01]}, "height_over_the_clean_face's_outermost_heavy_atom_ang": 2.2, "binding_energy_eV": {"r²SCAN": 533.86, "RPBE": 533.73, "PBEsol": 533.85}, "shifts": [{"from": "free Hhfac's O bonded to H and C", "eV": {"r²SCAN": -2.51, "RPBE": -2.52, "PBEsol": -2.45}, "initial-state_part_in_r²SCAN_eV": 0.0, "final-state_part_in_r²SCAN_eV": -2.51}], "in_r²SCAN": {"bader_charge_without_and_with_the_hole_e": [-1.27, -0.85], "species'_gain_of_bader_electrons_with_the_hole": 0.49, "correction_for_the_hole's_images_already_included_eV": -0.02}}, {"line": "C 1s", "atom": "C5", "which_is": "C in Hhfac, bonded to O and 2 C", "atoms_like_it_with_itself": 1, "bond_lengths_ang": {"O": [1.32], "C": [1.34, 1.51]}, "height_over_the_clean_face's_outermost_heavy_atom_ang": 3.0, "binding_energy_eV": {"r²SCAN": 286.09, "RPBE": 285.93, "PBEsol": 286.08}, "shifts": [{"from": "free Hhfac's C bonded to O and 2 C (the one at 294.47 eV in r²SCAN, 1.23, 1.43 and 1.54 Å from its heavy neighbours)", "eV": {"r²SCAN": -4.3, "RPBE": -4.21, "PBEsol": -4.18}, "initial-state_part_in_r²SCAN_eV": -1.56, "final-state_part_in_r²SCAN_eV": -2.74}], "in_r²SCAN": {"bader_charge_without_and_with_the_hole_e": [0.59, -0.52], "species'_gain_of_bader_electrons_with_the_hole": 0.68, "correction_for_the_hole's_images_already_included_eV": -0.02}}, {"line": "C 1s", "atom": "C6", "which_is": "C in Hhfac, bonded to 3 F and C", "atoms_like_it_with_itself": 2, "bond_lengths_ang": {"F": [1.34, 1.34, 1.36], "C": [1.51]}, "height_over_the_clean_face's_outermost_heavy_atom_ang": 3.9, "binding_energy_eV": {"r²SCAN": 292.11, "RPBE": 291.77, "PBEsol": 291.85}, "shifts": [{"from": "free Hhfac's C bonded to 3 F and C (the one at 298.76 eV in r²SCAN, 1.32, 1.34, 1.35 and 1.54 Å from its heavy neighbours)", "eV": {"r²SCAN": -2.57, "RPBE": -2.59, "PBEsol": -2.6}, "initial-state_part_in_r²SCAN_eV": -0.67, "final-state_part_in_r²SCAN_eV": -1.9}], "in_r²SCAN": {"bader_charge_without_and_with_the_hole_e": [1.82, 0.78], "species'_gain_of_bader_electrons_with_the_hole": 0.56, "range_of_the_like_atoms'_initial-state_shifts_from_this_one_eV": [0.0, 0.22], "correction_for_the_hole's_images_already_included_eV": -0.09}}, {"line": "C 1s", "atom": "C7", "which_is": "C in Hhfac, bonded to H and 2 C", "atoms_like_it_with_itself": 1, "bond_lengths_ang": {"H": [1.08], "C": [1.34, 1.48]}, "height_over_the_clean_face's_outermost_heavy_atom_ang": 3.2, "binding_energy_eV": {"r²SCAN": 284.55, "RPBE": 284.45, "PBEsol": 284.59}, "shifts": [{"from": "free Hhfac's C bonded to H and 2 C", "eV": {"r²SCAN": -3.17, "RPBE": -3.16, "PBEsol": -3.12}, "initial-state_part_in_r²SCAN_eV": -0.76, "final-state_part_in_r²SCAN_eV": -2.41}], "in_r²SCAN": {"bader_charge_without_and_with_the_hole_e": [-0.02, -1.25], "species'_gain_of_bader_electrons_with_the_hole": 0.59, "correction_for_the_hole's_images_already_included_eV": -0.04}}, {"line": "Al 2p3/2", "atom": "Al8", "which_is": "surface Al bonded to 7 Al, and to C of the species", "atoms_like_it_with_itself": 1, "bond_lengths_ang": {"Al": "2.79 to 2.98", "species C": [2.16]}, "height_over_the_clean_face's_outermost_heavy_atom_ang": 0.4, "binding_energy_eV": {"r²SCAN": 72.75, "RPBE": 72.79, "PBEsol": 72.79}, "shifts": [{"from": "the substrate's own line", "eV": {"r²SCAN": 0.1, "RPBE": 0.14, "PBEsol": 0.15}, "initial-state_part_in_r²SCAN_eV": 0.09, "final-state_part_in_r²SCAN_eV": 0.01}], "in_r²SCAN": {"bader_charge_without_and_with_the_hole_e": [0.64, -0.66], "correction_for_the_hole's_images_already_included_eV": 0.0}}, {"line": "Al 2p3/2", "atom": "Al9", "which_is": "surface Al bonded to 9 Al, and to O of the species", "atoms_like_it_with_itself": 2, "bond_lengths_ang": {"Al": "2.80 to 2.98", "species O": [1.8]}, "height_over_the_clean_face's_outermost_heavy_atom_ang": 0.2, "binding_energy_eV": {"r²SCAN": 72.96, "RPBE": 72.98, "PBEsol": 72.97}, "shifts": [{"from": "the substrate's own line", "eV": {"r²SCAN": 0.31, "RPBE": 0.34, "PBEsol": 0.33}, "initial-state_part_in_r²SCAN_eV": 0.15, "final-state_part_in_r²SCAN_eV": 0.16}], "in_r²SCAN": {"bader_charge_without_and_with_the_hole_e": [0.77, -0.45], "range_of_the_like_atoms'_initial-state_shifts_from_this_one_eV": [0.0, 0.32], "correction_for_the_hole's_images_already_included_eV": 0.0}}], "agreement_of_the_functionals": {"shifts_whose_sign_they_agree_on": 9, "shifts_whose_sign_they_disagree_on": 0, "their_mean_span": "0.07 eV, or 3% of the shifts' mean size"}, "clean_face's_top_atoms'_binding_energies_in_r²SCAN_eV": ["Al bonded to 9 Al, 0.0 Å deep: 72.58", "Al bonded to 12 Al, 2.3 Å deep: 72.63"], "structure": {"about": "In Å, with z along the outward normal. The atoms with lines are numbered, and the rest of the species and the slab's nearest atoms follow.", "cell_ang": [[11.281, 0.0, 0.0], [-5.641, 9.77, 0.0], [0.0, 0.0, 22.0]], "atoms": ["O1 0.00 0.00 0.00", "C2 0.77 -2.81 0.35", "F3 2.16 0.34 2.78", "O4 -0.71 -2.74 0.13", "C5 0.84 -0.39 0.94", "C6 1.29 0.73 1.84", "C7 1.25 -1.66 1.14", "Al8 1.56 -2.79 -1.66", "Al9 0.09 -0.20 -1.79", "C 0.97 -4.06 1.18", "F 2.28 -4.31 1.34", "F 0.42 -5.16 0.62", "F 0.43 -3.97 2.41", "F 1.89 1.71 1.13", "F 0.24 1.30 2.46", "H 1.96 -1.86 1.94", "H -1.10 -2.13 0.77", "Al -1.34 -2.75 -1.78", "Al 0.09 -5.21 -2.13", "Al 2.93 -5.18 -2.04", "Al -1.33 2.20 -2.06", "Al 4.34 -2.74 -1.96", "Al 1.53 2.19 -2.08", "Al 2.93 -0.31 -2.03", "Al -2.74 -0.29 -2.01", "Al 0.12 -1.94 -4.12", "Al -1.29 0.49 -4.31", "Al 1.49 0.49 -4.31", "Al 1.52 -4.33 -4.33", "Al 2.91 -1.95 -4.30"]}, "run_times": ["the ground state of a slab in VASP, in PBEsol and then RPBE and then r²SCAN (79 atoms): 784 s on 16 vCPUs (AMD EPYC).", "a core hole of a slab in VASP, in PBEsol and then RPBE and then r²SCAN, 9 runs (79 atoms): 476 to 736 s each on 16 vCPUs (AMD EPYC, Intel Xeon)."]}